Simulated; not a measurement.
{"formula": "Pt3Al", "space_group": "Pm-3m", "property": "optical response and colour of a metal", "method": {"name": "r²SCAN", "program": "dft", "known_error": "In our tests on 21 metals, its reflectance near 633 nm missed the measured one by 4 percentage points in the median, but by 19 to 28 in copper, TiN and AuAl₂, and in an earlier test by 38 in VN."}, "notes": ["The spectrum is that of independent particles, without local fields or spin–orbit coupling. The free electrons' damping isn't calculated, but taken as 0.1 eV. The transitions between bands are smeared by 0.1 eV, and their lifetimes, which would smooth peaks and dips, are left out.", "A reflectance is a flat surface's at normal incidence, and the colour is that of its mirror reflection in daylight. They and ε are means over polarisations. The film is free-standing and has that mean ε, and the sunlight is AM1.5G. The sphere is far smaller than the wavelength, and a value for a range is a mean over photon energy.", "The lowest plasmon is taken as the first energy at which ε₁ rises through zero with an ε₂ under 2, or under 5 if that zero is sharp. The strongest peak of energy loss can lie far higher. Over 8 eV ε₁ often grazes zero, so the plasmon can be many eV wide, and another zero could have counted. Its energy hasn't been tested against measurement.", "The remaining notes are on the crystal's structure and ground state.", "A real form can lie above another if it is made at high pressure or temperature. DFT can also misrank two forms, as r²SCAN puts rutile above anatase, and hcp Co above bcc."], "caution": "The crystal's structure or ground state is in some doubt; see the notes after the results.", "values": {"unscreened_plasma_energy_of_free_electrons_eV": 4.75, "lowest_plasmon_eV": 18.88, "interband_onset_eV": null, "reflectance_percent": {"450 nm": 68, "550 nm": 62, "633 nm": 60, "650 nm": 59}, "permittivity_at_633_nm": {"ε1": 14, "ε2": 39}, "interband_ε2": {"0.5 eV": 10, "0.75 eV": 17, "1 eV": 21, "1.25 eV": 26, "1.5 eV": 23, "2 eV": 39, "3 eV": 16, "5 eV": 7.0}, "colour_CIELAB": {"L*": 83, "a*": 1, "b*": -4, "C*": 4}, "sunlight_absorbed_by_an_opaque_piece_percent": 41, "daylight_through_a_10_nm_film_percent": 11, "absorption_of_a_small_sphere_in_water_um2_per_um3": {"400 to 700 nm": 8.9, "700 to 1350 nm": 3.5}, "mean_interband_ε2_from_800_to_2500_nm": 20}, "structure": {"cell": {"a": 3.889}, "sites": [["Pt", "3c", 0, 0.5, 0.5], ["Al", "1a", 0, 0, 0]], "relaxed_in": "r²SCAN", "starting_structure": "a calculated one from the Materials Project"}, "ground_state": {"method": "r²SCAN", "program": "dft", "energy_above_hull_meV_per_atom": 17, "magnetic_order": "none"}, "notes_on_the_results": {"notes": ["The mean ε₁ first rises through zero at 0.75 eV, but with an ε₂ of 23 that is too damped to count as a plasmon. The lowest zero that is sharp, or has little loss, is the plasmon at 18.88 eV.", "Up to 8 eV, the mean ε₂ of the transitions between bands has a local peak of 39 at 2.0 eV. It is already over 1 at 0.3 eV, the lowest energy that is looked at, so no onset is given. A clear window, in which it stays under 1 just above the plasmon, is looked for only where the plasmon lies under 5 eV.", "The absorption of a small sphere of it in water has no strong, clear peak between 0.5 and 5 eV, but rises to 68 μm² per μm³ by 5 eV. The sphere's plasmon needs ε₁ near −3.5 and a small ε₂.", "The remaining notes are on the crystal's structure and ground state.", "The crystal lies 17 meV per atom above another structure of this formula, one from the Materials Project in space group P4/mbm."]}, "run_times": {"this_property": ["r²SCAN single point with independent-particle optics (4 atoms, 11×11×11 k-mesh, 34 empty bands): 75 s on 4 vCPUs (AMD EPYC)."]}}